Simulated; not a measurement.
{"formula": "Sc2Rh3Si", "space_group": "R-3m", "property": "relaxed structure and formation energy", "method": {"name": "r²SCAN", "program": "dft", "known_error": "On alloys and other crystals with few anions or none in our tests, it missed measured formation enthalpies by 0.05 eV per atom and volumes by 1.5% on average. Its competing phases and elements may have used any of our builds. Put on one zero, their energies agreed within 0.13 meV per atom in nine of ten, but about one magnetic run in fifty ended in another state."}, "notes": ["A learned potential took the relaxation's first steps, and DFT finished it. No distortion of lower symmetry was looked for, except any that an order of spins or orbitals brings, so the crystal may be unstable against one.", "The hull is built from a list of measured and predicted phases of these elements, in the same method. Most of those were relaxed by a learned potential and then loosely by DFT, which in a few left the potential's cell as it was.", "In our tests the cohesive energies of 22 transition metals missed by 0.4 eV per atom on average, and a compound carries its elements' errors in proportion.", "The states at the Fermi level are averaged over about 0.1 eV.", "The formation energy is relative to hcp Sc (ferromagnetic in r²SCAN, unlike the real metal; the moments lower that metal by about 40 meV per Sc atom), fcc Rh and diamond Si."], "caution": "Some of these results are doubtful; see the notes after them.", "values": {"formation_energy_eV_per_atom": -1.025, "energy_above_hull_meV_per_atom": 49, "cohesive_energy_eV_per_atom": 5.87, "band_gap_eV": 0.0, "states_at_fermi_level_per_eV_per_atom": 0.61, "unenhanced_sommerfeld_coefficient_mJ_per_K2_per_mol_of_atoms": 1.43, "density_g_per_cm3": 7.52, "volume_Å3_per_atom": 15.7, "magnetic_order": "none", "dimensions_of_bonding": 3, "is_polar": false, "nearest_neighbours_Å": {"Rh–Si": 2.43, "Sc–Rh": 2.76}, "neighbours": {"Sc": "9 Rh (3 at 2.76 and 6 at 3.07 Å), 4 Sc (1 at 2.91 and 3 at 3.22 Å) and 3 Si at 3.14 Å", "Rh": "2 Si at 2.43 Å (180° apart), 4 Rh at 2.70 Å and 6 Sc (2 at 2.76 and 4 at 3.07 Å) [icosahedron]", "Si": "6 Rh at 2.43 Å and 6 Sc at 3.14 Å [icosahedron]"}, "lowest_mixture_of_other_formulas": [{"formula": "ScRh", "space_group": "Pm-3m", "share_of_atoms": 0.444, "formation_energy_eV_per_atom": -1.075, "structure_is_from": "the Materials Project"}, {"formula": "ScRh4Si2", "space_group": "Pnma", "share_of_atoms": 0.389, "formation_energy_eV_per_atom": -1.029, "structure_is_from": "OQMD"}, {"formula": "ScRhSi", "space_group": "Pnma", "share_of_atoms": 0.167, "formation_energy_eV_per_atom": -1.174, "structure_is_from": "the Materials Project"}], "energy_above_that_mixture_meV_per_atom": 49}, "structure": {"cell": {"a": 5.397, "c": 11.203}, "sites": [["Sc", "6c", 0, 0, 0.37], ["Rh", "9d", 0.5, 0, 0.5], ["Si", "3a", 0, 0, 0]], "relaxed_in": "r²SCAN", "before_relaxation": {"source": "a calculated one from the Alexandria database", "space_group": "R-3m", "cell": {"a": 5.433, "c": 11.287}, "sites": [["Sc", "6c", 0, 0, 0.3702], ["Rh", "9d", 0.5, 0, 0.5], ["Si", "3a", 0, 0, 0]]}}, "notes_on_the_results": {"notes": ["Another structure of this formula, one built by analogy with a form of Sc₂Co₃Si, in space group P6_3/mmc, lies 2 meV per atom above the crystal, which counts as a tie, and has nearly the same volume.", "No lower state came from starting with parallel or opposed spins."]}, "run_times": {"relaxation_and_ground_state": ["The learned potential PET-MAD, first guess at the structure, which DFT may not use (6 atoms): 17 s on 4 vCPUs (AMD EPYC).", "r²SCAN single point, 10 runs: from 5 s (6 atoms, 7×7×7 k-mesh, light settings) to 27 s (12 atoms, 200 k-points, spin-polarised, light settings) on 4 vCPUs, summing to 1.9 min.", "r²SCAN single point, 2 runs (12 atoms, 200 k-points, spin-polarised, light settings): 7 to 9 s each on 16 vCPUs (AMD EPYC).", "r²SCAN relaxation (6 atoms, 500 k-points, 5 steps): 16 s on 4 vCPUs (Intel Xeon).", "r²SCAN single point with band energies (6 atoms, 8×8×8 k-mesh, bands at 241 k-points): 24 s on 4 vCPUs (Intel Xeon).", "Together these used 16 vCPU-minutes."]}}